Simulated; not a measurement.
{"formula": "Tl2Sr(SeO4)2", "space_group": "R-3m", "property": "Seebeck coefficient against doping and temperature", "of": {"carriers": "electrons"}, "method": {"name": "Boltzmann equation at a constant relaxation time, on r²SCAN's bands with spin–orbit coupling", "program": "The DFT code and BoltzTraP2 26.3.1", "known_error": "In our only tests with gaps over 1 eV in r²SCAN, on three oxides and TiCoSb, whose gaps reach 2.2 eV, it fell short of all 14 measured coefficients, typically by a third."}, "notes": ["BoltzTraP2 interpolated the bands from 183 k-points that symmetry leaves distinct, and misses further points near the edges by about 1 meV.", "Each mass is that of one parabolic band with as many electrons and the same conductivity or Seebeck coefficient.", "The values without an axis are for grains of all orientations side by side.", "While one sign of carrier conducts, the coefficient depends on how the relaxation time changes with energy, and not on its length. The second set of values has scattering in proportion to the density of states, which in doped crystals missed measurements by more, nearly always falling short, and sometimes had the wrong sign.", "Doping only moves the Fermi level in the static crystal's bands, which is crude at 10²¹ per cm³. Phonon drag and polarons are left out, and whether the crystal can be so doped or so heated isn't calculated.", "The remaining notes are on the crystal's structure and ground state.", "The gap in r²SCAN is typically 20 to 30% too narrow, by our tests."], "values": {"net_doping_per_cm3": [1e+18, 1e+19, 1e+20, 1e+21], "seebeck_coefficient_microvolt_per_K": {"300 K": [-486, -291, -117, -44], "600 K": [-579, -382, -195, -83], "900 K": [-645, -447, -257, -115]}, "seebeck_coefficient_with_scattering_by_density_of_states_microvolt_per_K": {"300 K": [-438, -245, -83, 27], "600 K": [-524, -327, -142, 8], "900 K": [-575, -377, -185, -21]}, "seebeck_coefficient_by_axis_microvolt_per_K": {"a": {"300 K": [-489, -294, -120, -57], "600 K": [-587, -390, -204, -99], "900 K": [-659, -461, -272, -128]}, "c": {"300 K": [-485, -289, -115, -34], "600 K": [-574, -377, -189, -71], "900 K": [-636, -438, -247, -105]}}, "conductivity_over_relaxation_time_1e18_per_ohm_m_s": {"300 K": [0.036, 0.36, 3.5, 28], "600 K": [0.035, 0.34, 3.4, 25], "900 K": [0.031, 0.31, 3.0, 22]}, "conductivity_over_relaxation_time_by_axis_1e18_per_ohm_m_s": {"a": {"300 K": [0.019, 0.19, 1.9, 18], "600 K": [0.019, 0.19, 1.9, 17], "900 K": [0.018, 0.18, 1.7, 15]}, "c": {"300 K": [0.071, 0.71, 6.8, 48], "600 K": [0.066, 0.66, 6.4, 43], "900 K": [0.057, 0.57, 5.5, 38]}}, "fermi_level_above_the_conduction_band_bottom_eV": {"300 K": [-0.08, -0.02, 0.07, 0.32], "600 K": [-0.22, -0.1, 0.04, 0.29], "900 K": [-0.38, -0.2, -0.01, 0.25]}, "conductivity_mass_in_electron_masses": {"300 K": [0.78, 0.78, 0.79, 1.0], "600 K": [0.82, 0.82, 0.84, 1.1], "900 K": [0.92, 0.92, 0.95, 1.3]}, "seebeck_mass_in_electron_masses": {"300 K": [0.94, 0.94, 0.94, 1.5], "600 K": [0.97, 0.97, 0.99, 1.5], "900 K": [1.1, 1.1, 1.1, 1.4]}, "highest_power_factor_over_relaxation_time_1e10_W_per_m_K2_s": {"300 K": 5.4, "600 K": 18, "900 K": 30}, "doping_at_that_power_factor_per_cm3": {"300 K": 1e+21, "600 K": 1e+21, "900 K": 9e+20}, "seebeck_coefficient_at_that_power_factor_microvolt_per_K": {"300 K": -44, "600 K": -83, "900 K": -118}, "with_a_coefficient_of_at_least_100_microvolt_per_K": {"highest_power_factor_over_relaxation_time_1e10_W_per_m_K2_s": {"300 K": 4.9, "600 K": 15}, "doping_at_that_power_factor_per_cm3": {"300 K": 7e+19, "600 K": 5e+20}, "seebeck_coefficient_at_that_power_factor_microvolt_per_K": {"300 K": -137, "600 K": -101}}, "gap_of_these_bands_eV": 4.17}, "structure": {"cell": {"a": 5.749, "c": 22.287}, "sites": [["Tl", "6c", 0, 0, 0.2017], ["Sr", "3a", 0, 0, 0], ["Se", "6c", 0, 0, 0.3954], ["O", "6c", 0, 0, 0.3216], ["O", "18h", 0.1566, 0.8434, 0.5802]], "relaxed_in": "r²SCAN", "starting_structure": "a calculated one from the Materials Cloud three-dimensional crystals database, as copied in the data set Massive Atomic Diversity"}, "ground_state": {"method": "r²SCAN", "program": "dft", "energy_above_hull_meV_per_atom": 0, "magnetic_order": "none"}, "notes_on_the_results": {"notes": ["The bands have a gap of 4.17 eV, against a gap of 4.24 eV without spin–orbit coupling.", "Within 0.3 eV of their bottom, the conduction bands have minima at the zone-boundary point k = (0, 0, 1.5) (one valley). Here k is in the reciprocal axes of the conventional cell. Valleys with a barrier of under 15 meV between them count as one.", "The highest power factor is sought among the dopings of 10¹⁷ to 10²¹ per cm³ that give the coefficient the carriers' own sign, and leave the Fermi level within 0.5 eV of the gap. At 300 and 600 K it is still rising at one of those limits. At 300 and 600 K its coefficient is under 100 μV/K in size, so the carriers' own conduction of heat would leave a poor thermoelectric."]}, "run_times": {"this_property": ["r²SCAN+SOC single point with band energies, 3 runs (13 atoms, 49 k-points): from 13 s (bands at 28 k-points) to 25 s (bands at 154 k-points) on 16 vCPUs, summing to 54 s.", "BoltzTraP2, band interpolation and Boltzmann transport (13 atoms, 12 bands, 183 irreducible k-points): 7 s on 4 vCPUs (AMD EPYC).", "BoltzTraP2, band interpolation and search for valleys (13 atoms, 12 bands, 183 irreducible k-points): 3 s on 4 vCPUs (AMD EPYC).", "Together these used 15 vCPU-minutes."]}}